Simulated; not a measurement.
{"formula": "V2O5", "space_group": "Pmmn", "property": "point defect", "of": {"defect": "Si on V's site"}, "method": {"name": "HSE06 supercell at one k-point, with the atoms held where r²SCAN+rVV10 left them after a search in PBEsol, and corrected for its size", "program": "VASP 6.6.1, with our DFT code for the band gap and the permittivities, and pydefect 0.10.1 for the correction", "known_error": "Only two deep acceptors' levels were checked, which were 0.06 and 0.13 eV deeper than measured."}, "notes": ["Charges from +3 to −1 were calculated, in a supercell of 112 atoms whose images lie 11.0 Å apart. There, at one mean-value k-point, away from Γ, VASP relaxed 14 defect structures with PBEsol, and then, with r²SCAN+rVV10, the best at each charge that the defect held. A relaxation stops, often at its first step in the second functional, once it is predicted to gain under 4 meV more in the first or 8 meV in the second, and that gain is counted. One that runs out of steps may have up to 50 meV left. The size correction (after Kumagai and Oba) uses a static permittivity of 5 to 27 by axis.", "This Si has no valence electron left to give once the defect's charge is −1, so at +1 the further holes are on the host's atoms, some of which may have formed a new bond. Only the nearest neighbours are listed, so longer bonds may be left out.", "In such a compound of V, HSE06's gap may be too wide as well as too narrow, and the levels' depths err with it.", "The remaining notes are on the crystal's structure and ground state.", "A real form can lie above another if it is made at high pressure or temperature. DFT can also misrank two forms, as r²SCAN puts rutile above anatase, and hcp Co above bcc.", "In our tests on thirteen oxides of pentavalent V, the gap in r²SCAN was from 13% narrower than the measured one to 30% wider, and more often wider."], "caution": "Some of these results are doubtful; see the notes after them.", "values": {"host_band_gap_eV": 3.26, "stable_charges": [2, 1, 0, -1], "transition_levels": [{"charges": "+2/+1", "above_valence_band_eV": 1.29, "below_conduction_band_eV": 1.97}, {"charges": "+1/0", "above_valence_band_eV": 1.8, "below_conduction_band_eV": 1.47}, {"charges": "0/-1", "above_valence_band_eV": 2.1, "below_conduction_band_eV": 1.16}]}, "structure": {"origin_choice": 2, "cell": {"a": 3.535, "b": 11.563, "c": 4.222}, "sites": [["V", "4e", 0.25, 0.1018, 0.1119], ["O", "2a", 0.25, 0.25, 0.0065], ["O", "4e", 0.25, 0.1032, 0.4852], ["O", "4e", 0.25, 0.5687, 0.9962]], "relaxed_in": "r²SCAN+rVV10", "starting_structure": "a measured one from the Crystallography Open Database"}, "ground_state": {"method": "r²SCAN+rVV10", "program": "our DFT code", "energy_above_hull_meV_per_atom": 13, "magnetic_order": "none"}, "notes_on_the_results": {"notes": ["VASP then ran HSE06 on four of the defect's structures and on the perfect cell, with the atoms held. Those are the states that were stable in r²SCAN or might become so, and the hybrid hasn't tested any other charge. The valence-band top is the perfect cell's highest level, moved by r²SCAN's step from its k-point to the true top, and the gap of 3.3 eV is HSE06's by our DFT code.", "As the Fermi level rises through the gap, the defect's charge goes from +2 to +1, then 0, then −1. (+2/+1) lies 1.29 eV above the valence-band top and 1.97 eV below the conduction-band bottom. (+1/0) lies 1.80 eV above the valence-band top and 1.47 eV below the conduction-band bottom. (0/−1) lies 2.10 eV above the valence-band top and 1.16 eV below the conduction-band bottom.", "Counting from the valence-band top, the study from r²SCAN+rVV10's energies, in the same gap, has (+2/+1) at 1.18 eV; (+1/0) at 1.58 eV; (0/−1) at 1.94 eV.", "At a charge of −1, it has 5 O at 1.59 to 1.82 Å, where V had 4 O at 1.58 to 1.87 Å, and lies 0.3 Å off the site. At a charge of 0, with one unpaired electron and 79% of the atoms' spin on one O, it has 5 O at 1.67 to 1.77 Å, where V had 4 O at 1.58 to 1.87 Å. At a charge of +1, it has 6 O at 1.73 to 1.82 Å, where V had 4 O at 1.58 to 1.87 Å, and lies 0.7 Å off the site, and one O atom has moved 1.0 Å off its site. At a charge of +2, with one unpaired electron and 90% of the atoms' spin on two O, it has 6 O at 1.69 to 1.87 Å, where V had 4 O at 1.58 to 1.87 Å, and lies 0.9 Å off the site, and one O atom has moved 1.0 Å off its site.", "At a charge of +2, HSE06 leaves a force of 1.5 eV/Å, net of any in the perfect cell, on an atom, so that state might gain up to some tenths of an eV by relaxing.", "The remaining notes are on the crystal's structure and ground state.", "The crystal's relaxation began in space group Pmn2_1 with 14 atoms in the primitive cell, and ended within 0.03 Å of the higher symmetry of space group Pmmn.", "The crystal lies 13 meV per atom above another structure of this formula, one from our own calculations in space group P4/n."]}, "run_times": {"this_property": ["Our DFT code, r²SCAN single point, 2 runs (14 atoms): 6 s (48 k-points) and 9 s (224 k-points) on 4 vCPUs (AMD EPYC).", "Our DFT code, r²SCAN single point with band energies (14 atoms, 48 k-points, bands at 97 k-points): 7 s on 16 vCPUs (AMD EPYC).", "Our DFT code, r²SCAN single point with band energies, 3 runs (14 atoms): from 8 s (48 k-points, bands at 31 k-points) to 9 s (120 k-points, bands at 4 k-points) on 4 vCPUs (AMD EPYC), summing to 25 s.", "Our DFT code, HSE06 single point with band energies (14 atoms, 64 k-points, bands at 3 k-points): 49 s on 16 vCPUs (AMD EPYC).", "Our DFT code, r²SCAN DFPT Γ-point phonons, permittivity and Born charges with their ground state (14 atoms, 100 k-points, further k-points of its own for the field's response): 31 s on 16 vCPUs (AMD EPYC).", "pydefect, finite-size charge corrections, 18 runs: 2 to 3 s each on 4 vCPUs, summing to 47 s.", "Its runs, timed or not, include those on the perfect crystal, and the semilocal search for the defect's structures."]}}